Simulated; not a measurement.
{"formula": "Zr10GeSb6", "space_group": "P-31m", "property": "relaxed structure and formation energy", "method": {"name": "r²SCAN", "program": "dft", "known_error": "On compounds other than oxides and halides in our tests, it missed measured formation enthalpies by 0.06 eV per atom and volumes by 1.6% on average. Its competing phases and elements may have used any of our builds. Put on one zero, their energies agreed within 0.13 meV per atom in nine of ten, but about one magnetic run in fifty ended in another state."}, "notes": ["A learned potential took the relaxation's first steps, and DFT finished it. No distortion of lower symmetry was looked for, except any that an order of spins or orbitals brings, so the crystal may be unstable against one.", "The values with spin–orbit coupling rest on a further run, with no atom moved. All the others leave it out.", "The hull is built from a list of measured and predicted phases of these elements, in the same method. Most of those were relaxed by a learned potential and then loosely by DFT, which in a few left the potential's cell as it was.", "In our tests the cohesive energies of 22 transition metals missed by 0.4 eV per atom on average, and a compound carries its elements' errors in proportion.", "The states at the Fermi level are averaged over about 0.1 eV.", "A label such as Zr1 counts that element's sites, in the structure's order.", "The formation energy is relative to ω-Zr (lower in r²SCAN than its usual form), diamond Ge and rhombohedral Sb.", "Our list of phases has no other structure of this formula, so none was compared."], "structure": {"cell": {"a": 8.558, "c": 5.848}, "sites": [["Zr", "2c", "1/3", "2/3", 0], ["Zr", "2d", "1/3", "2/3", 0.5], ["Zr", "6k", 0.2574, 0, 0.2629], ["Ge", "1a", 0, 0, 0], ["Sb", "6k", 0.3894, 0, 0.7507]], "relaxed_in": "r²SCAN", "before_relaxation": {"source": "a guess, made by putting other elements into another crystal's structure, and relaxing or resizing it with learned potentials", "space_group": "P-31m", "cell": {"a": 8.579, "c": 5.852}, "sites": [["Zr", "2c", "1/3", "2/3", 0], ["Zr", "2d", "1/3", "2/3", 0.5], ["Zr", "6k", 0.2577, 0, 0.261], ["Ge", "1a", 0, 0, 0], ["Sb", "6k", 0.389, 0, 0.752]]}}, "values": {"formation_energy_eV_per_atom": -0.876, "energy_above_hull_meV_per_atom": 0, "cohesive_energy_eV_per_atom": 5.35, "band_gap_eV": 0.0, "states_at_fermi_level_per_eV_per_atom": 0.59, "unenhanced_sommerfeld_coefficient_mJ_per_K2_per_mol_of_atoms": 1.39, "density_g_per_cm3": 7.68, "volume_Å3_per_atom": 21.82, "magnetic_order": "none", "formation_energy_with_spin_orbit_eV_per_atom": -0.876, "band_gap_with_spin_orbit_eV": 0.0, "states_at_fermi_level_with_spin_orbit_per_eV_per_atom": 0.55, "dimensions_of_bonding": 3, "is_polar": false, "nearest_neighbours_Å": {"Zr–Ge": 2.69, "Zr–Zr": 2.92, "Zr–Sb": 2.94}, "neighbours": {"Zr1": "8 Zr (2 at 2.92 and 6 at 3.57 Å) and 6 Sb at 3.02 Å", "Zr2": "8 Zr (2 at 2.92 and 6 at 3.51 Å) and 6 Sb at 3.02 Å", "Zr3": "1 Ge at 2.69 Å, 5 Sb at 2.94 to 3.20 Å and 6 Zr (2 at 3.51, 2 at 3.54 and 2 at 3.57 Å)", "Ge": "6 Zr at 2.69 Å [octahedron]", "Sb": "9 Zr at 2.94 to 3.20 Å and 2 Sb at 3.48 and 3.49 Å"}, "shortest_distances_of_other_pairs_Å": {"Ge–Sb": 3.64}, "lowest_mixture_of_other_formulas": [{"formula": "Zr10Sb7", "space_group": "P-31m", "share_of_atoms": 0.5, "formation_energy_eV_per_atom": -0.831, "structure_is_from": "our own calculations"}, {"formula": "Zr5GeSb3", "space_group": "P6_3/mcm", "share_of_atoms": 0.265, "formation_energy_eV_per_atom": -0.892, "structure_is_from": "the Materials Project"}, {"formula": "Zr5GeSb2", "space_group": "I4/mcm", "share_of_atoms": 0.235, "formation_energy_eV_per_atom": -0.843, "structure_is_by_analogy": true}], "energy_above_that_mixture_meV_per_atom": -26}, "notes_on_the_results": {"notes": ["The relaxed crystal is itself among the listed phases, one built by analogy with a form of Ti₁₀GeSb₆.", "No lower state came from starting with parallel spins."]}, "run_times": {"relaxation_and_ground_state": ["The learned potential PET-MAD, first guess at the structure, which DFT may not use (17 atoms): 12 s on 4 vCPUs (AMD EPYC).", "r²SCAN single point, 2 runs (17 atoms): 17 s (96 k-points, light settings) and 31 s (36 k-points, spin-polarised) on 4 vCPUs (AMD EPYC).", "r²SCAN single point, 3 runs (17 atoms): from 9 s (96 k-points, spin-polarised, light settings) to 13 s (324 k-points) on 16 vCPUs (AMD EPYC), summing to 35 s.", "r²SCAN relaxation (17 atoms, 175 k-points, 6 steps): 18 s on 16 vCPUs (AMD EPYC).", "r²SCAN single point with band energies (17 atoms, 175 k-points, bands at 90 k-points): 24 s on 16 vCPUs (AMD EPYC).", "r²SCAN single point with density of states (17 atoms, 80 k-points, 640-point k-mesh for the density of states): 15 s on 16 vCPUs (AMD EPYC).", "r²SCAN+SOC single point with density of states (17 atoms, 80 k-points, 640-point k-mesh for the density of states): 58 s on 16 vCPUs (AMD EPYC).", "Together these used 44 vCPU-minutes."]}}